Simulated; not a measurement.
{"formula": "BaSrGaGeN", "space_group": "P2_1/m", "property": "Seebeck coefficient against doping and temperature", "of": {"carriers": "holes"}, "method": {"name": "Boltzmann equation at a constant relaxation time, on HSE06's bands with spin–orbit coupling, as our own script fitted them to its levels and r²SCAN's", "program": "The DFT code and BoltzTraP2 26.3.1", "known_error": "In our tests on five undoped semimetals at 300 K, it had the wrong sign in two, and missed the measured coefficients by 8 to 79 μV/K, while it gave another, Fe₂VAl, a false gap of about 1 eV. In later tests with the DFT code on ScAs and WSi₂, whose bands overlap by over 1 eV, it had the right signs, and missed their small coefficients by up to 7 μV/K. In our tests on 16 doped crystals with gaps under 1 eV in r²SCAN, it missed 66 measured coefficients by 20 μV/K in the median, and nine in ten by under 70."}, "notes": ["BoltzTraP2 interpolated the bands from 640 k-points that symmetry leaves distinct, and misses further points near the edges by about 2 meV.", "The undoped values hang on the gap, and the coefficient above all on the assumption that electrons and holes have the same relaxation time. At 300 K they hold only for a perfect crystal, since a real one's defects can outnumber so few carriers.", "Each mass is that of one parabolic band with as many holes and the same conductivity or Seebeck coefficient. Those are of the holes alone, and count the undoped crystal's own among them.", "While one sign of carrier conducts, the coefficient depends on how the relaxation time changes with energy, and not on its length. The second set of values has scattering in proportion to the density of states, which in doped crystals missed measurements by more, nearly always falling short, and sometimes had the wrong sign.", "The highest power factor is sought among the dopings of 10¹⁷ to 10²¹ per cm³ that give the coefficient the carriers' own sign, and leave the Fermi level within 0.5 eV of the gap.", "Doping only moves the Fermi level in the static crystal's bands, which is crude at 10²¹ per cm³. Phonon drag and polarons are left out, and whether the crystal can be so doped or so heated isn't calculated."], "caution": "Some of these results are doubtful; see the notes after them.", "values": {"net_doping_per_cm3": [1e+18, 1e+19, 1e+20, 1e+21], "seebeck_coefficient_microvolt_per_K": {"300 K": [457, 265, 104, 12], "600 K": [256, 337, 165, 31], "900 K": [130, 219, 200, 54]}, "seebeck_coefficient_with_scattering_by_density_of_states_microvolt_per_K": {"300 K": [391, 203, 71, -14], "600 K": [263, 290, 130, -9], "900 K": [161, 219, 167, 3]}, "seebeck_coefficient_by_axis_microvolt_per_K": {"best conducting": {"300 K": [458, 266, 105, 12], "600 K": [363, 345, 167, 31], "900 K": [243, 286, 204, 53]}, "second": {"300 K": [453, 261, 99, 15], "600 K": [-169, 292, 149, 26], "900 K": [-249, -81, 166, 51]}, "third": {"300 K": [410, 218, 39, 47], "600 K": [-282, -39, 85, 156], "900 K": [-253, -292, -34, 229]}}, "conductivity_over_relaxation_time_1e18_per_ohm_m_s": {"300 K": [0.12, 1.2, 11, 68], "600 K": [0.31, 1.1, 10, 66], "900 K": [1.5, 1.9, 9.7, 62]}, "conductivity_over_relaxation_time_by_axis_1e18_per_ohm_m_s": {"best conducting": {"300 K": [0.33, 3.3, 30, 200], "600 K": [0.75, 3.1, 29, 190], "900 K": [3.6, 4.9, 27, 180]}, "second": {"300 K": [0.029, 0.28, 2.5, 5.7], "600 K": [0.12, 0.26, 2.2, 6.7], "900 K": [0.72, 0.62, 1.9, 7.4]}, "third": {"300 K": [0.0045, 0.042, 0.23, 0.21], "600 K": [0.054, 0.037, 0.16, 0.35], "900 K": [0.35, 0.27, 0.16, 0.56]}}, "undoped_seebeck_coefficient_microvolt_per_K": {"300 K": 272, "600 K": 158, "900 K": 116}, "undoped_seebeck_coefficient_with_scattering_by_density_of_states_microvolt_per_K": {"300 K": 352, "600 K": 191, "900 K": 151}, "undoped_seebeck_coefficient_by_axis_microvolt_per_K": {"best conducting": {"300 K": 507, "600 K": 308, "900 K": 234}, "second": {"300 K": -471, "600 K": -312, "900 K": -262}, "third": {"300 K": -344, "600 K": -275, "900 K": -252}}, "undoped_conductivity_over_relaxation_time_1e18_per_ohm_m_s": {"300 K": 0.0028, "600 K": 0.27, "900 K": 1.5}, "undoped_conductivity_over_relaxation_time_by_axis_1e18_per_ohm_m_s": {"best conducting": {"300 K": 0.0064, "600 K": 0.61, "900 K": 3.5}, "second": {"300 K": 0.0015, "600 K": 0.14, "900 K": 0.74}, "third": {"300 K": 0.00063, "600 K": 0.062, "900 K": 0.35}}, "undoped_carriers_of_each_sign_per_cm3": {"300 K": 1.6e+16, "600 K": 1.6e+18, "900 K": 1e+19}, "fermi_level_below_the_valence_band_top_eV": {"300 K": [-0.07, -0.01, 0.09, 0.46], "600 K": [-0.16, -0.08, 0.07, 0.43], "900 K": [-0.17, -0.13, 0.03, 0.4]}, "conductivity_mass_in_electron_masses": {"300 K": [0.23, 0.24, 0.26, 0.42], "600 K": [0.26, 0.26, 0.27, 0.42], "900 K": [0.28, 0.28, 0.29, 0.45]}, "seebeck_mass_in_electron_masses": {"300 K": [0.76, 0.77, 0.81, 0.39], "600 K": [0.77, 0.77, 0.76, 0.51], "900 K": [0.73, 0.73, 0.71, 0.61]}, "highest_power_factor_over_relaxation_time_1e10_W_per_m_K2_s": {"300 K": 12, "600 K": 28, "900 K": 41}, "doping_at_that_power_factor_per_cm3": {"300 K": 6e+19, "600 K": 1e+20, "900 K": 2e+20}, "seebeck_coefficient_at_that_power_factor_microvolt_per_K": {"300 K": 132, "600 K": 159, "900 K": 163}, "gap_of_these_bands_eV": 0.37}, "structure": {"cell": {"a": 7.057, "b": 4.111, "c": 9.007, "beta": 108.74}, "sites": [["Ba", "2e", 0.2078, 0.25, 0.4621], ["Sr", "2e", 0.1854, 0.25, 0.881], ["Ga", "2e", 0.5362, 0.25, 0.236], ["Ge", "2e", 0.6692, 0.25, 0.8103], ["N", "2e", 0.8179, 0.25, 0.3172]], "relaxed_in": "r²SCAN+rVV10", "starting_structure": "a calculated one from the Open Quantum Materials Database"}, "ground_state": {"method": "r²SCAN+rVV10", "program": "dft", "energy_above_hull_meV_per_atom": 19, "magnetic_order": "none"}, "notes_on_the_results": {"notes": ["The bands are r²SCAN's, corrected by a fit to HSE06's own levels at 39 k-points. Near the edges the fit misses a point that is left out of it by about 2 meV, on average.", "The bands have a gap of 0.37 eV, against a gap of 0.10 eV in r²SCAN with spin–orbit coupling. HSE06 was made self-consistent on a thin k-mesh, which can widen a narrow gap by about 0.05 eV.", "Within 0.3 eV of their top, the valence bands have maxima at Γ (one valley).", "The undoped crystal's own electrons and holes change the coefficient by 10 μV/K or more up to 10¹⁹ per cm³ at 600 K and up to 10¹⁹ at 900 K, and the second set's often at heavier doping and lower temperature too. Those values hang on the gap, and on giving electrons and holes the same relaxation time.", "The values without an axis are for grains of all orientations side by side. In so low a symmetry the axes are the conductivity's principal ones, which are found anew at each doping and temperature. It can conduct under 5% as well along the second and along the third as it does at best, so the coefficient there is of little use, and a few carriers of the other sign can set it.", "The remaining notes are on the crystal's structure and ground state.", "In r²SCAN+rVV10, a gap as narrow as this crystal's is often half the real one, or less."]}, "run_times": {"this_property": ["r²SCAN single point, 2 runs (10 atoms): 8 s (36 k-points) and 18 s (144 k-points) on 4 vCPUs (AMD EPYC).", "r²SCAN single point with band energies (10 atoms, 96 k-points, bands at 155 k-points): 13 s on 16 vCPUs (AMD EPYC).", "r²SCAN single point with band energies, 2 runs (10 atoms, 96 k-points): 20 s (bands at 19 k-points) and 26 s (bands at 36 k-points) on 4 vCPUs (AMD EPYC).", "r²SCAN+SOC single point with band energies, 9 runs (10 atoms, 72 k-points): from 11 s (bands at 8 k-points) to 39 s (bands at 129 k-points) on 16 vCPUs (AMD EPYC), summing to 4.3 min.", "Gaussian-process model of a hybrid's correction to the bands, 3 runs: 2 s each on 4 vCPUs (AMD EPYC), summing to 6 s.", "HSE06+SOC single point with band energies, 2 runs (10 atoms, 18 k-points, light settings): 73 s (bands at 13 k-points) and 91 s (bands at 18 k-points) on 16 vCPUs (AMD EPYC).", "BoltzTraP2, band interpolation and Boltzmann transport (10 atoms, 6 bands, 640 irreducible k-points): 19 s on 4 vCPUs (AMD EPYC).", "BoltzTraP2, band interpolation and search for valleys (10 atoms, 6 bands, 640 irreducible k-points): 16 s on 4 vCPUs (AMD EPYC).", "Together these used 2.1 vCPU-hours."]}}